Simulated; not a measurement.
{"material": "amorphous Sn₅₇In₄₃ oxide", "family": "amorphous oxide semiconductors", "design": {"base": "In", "second": "Sn", "second_percent": 57, "third": null, "third_percent": 0, "fourth": null, "fourth_percent": 0}, "nominal_atomic_percent": {"In": 15.44, "O": 64.09, "Sn": 20.47}, "method": "One cell of this glass, which learned potentials quenched from the melt and DFT then relaxed. One cell's values scatter about the glass's. Springs kept the hot anions from pairing. So fast a quench leaves more disorder than a real glass has, and the composition may really crystallise or unmix. VASP then calculated the cells in r²SCAN+rVV10 at one k-point, without spin. A cell counts as relaxed if no force is over 0.15 eV/Å. A learned potential proposes how the ions follow a strain or a field, and directions in which it slides are pinned. That can leave one cell's modulus a fifth too high. The moduli are Voigt's averages, an upper bound. Neighbours are counted within 1.32 times the cation's usual distance to its three nearest anions, and their means are over the cations. The mean bond length averages each kind of bond's median. The formation energy is from the elements' crystals and molecules, whose runs had their own cutoff and k-meshes, with no correction. The electrons' responses are plain r²SCAN's. The spectrum is of independent electrons on a finer mesh, with the empty bands raised by HSE06's shift. Tauc's line is fitted where α is 30,000 to 200,000 per cm, and no gap is given where it ends well below the cells' lowest transitions. The index is at 633 nm, from ε∞ in a finite field, with that spectrum's dispersion.", "check_against_measurements": {"summary": "Against measurements on dense films and bulk glasses of oxides and oxynitrides, this method's mean error, and its root-mean-square error in a change, were: density 1% low and 5% (45 cases); Young's modulus 18% low and 21% (29 cases); index 1% high and 3% (34 cases); dielectric constant κ 3% low and 37% (76 cases); Tauc gap 13% low and 23% (31 cases, and 1 with no value). Over amorphous materials of all sorts, they were 1% high and 2% for 50 bond lengths, and 1% high and 13% for 53 coordination numbers. No formation energy or thermal conductivity was compared.", "properties": {"density": {"bar": "met", "least_change_taken_as_resolved": "12%"}, "Young's modulus": {"bar": "missed, with an error in a change of 21% (23% among films), against a bar of 11% and 64% for predicting no change", "least_change_taken_as_resolved": "26%"}, "refractive index": {"bar": "missed, with an error in a change of 4.1% among films, against a bar of 3.5% and 19% for predicting no change", "least_change_taken_as_resolved": "7%"}, "dielectric constant κ": {"bar": "missed, with an error in a change of 37% (45% among films), against a bar of 15% and 90% for predicting no change", "least_change_taken_as_resolved": "57%"}, "mean bond length": {"bar": "missed, with an error in a change of 2.7% among films, against a bar of 2% and 22% for predicting no change", "least_change_taken_as_resolved": "4%"}, "mean coordination number": {"bar": "missed, with an error in a change of 13% (15% among films), against a bar of 10% and 69% for predicting no change", "least_change_taken_as_resolved": "17%"}}}, "atoms_in_the_cell": {"In": 16, "O": 66, "Sn": 21}, "density_g_per_cm3": 6.771, "youngs_modulus_gpa": 141.72, "mean_coordination": 5.919, "mean_bond_length_angstrom": 2.112, "formation_energy_ev_per_atom": -1.774, "bulk_modulus_gpa": 121.161, "shear_modulus_gpa": 54.297, "failures": [], "structure_from_the_learned_potential": {"cubic_cell_side_angstrom": 10.991, "positions_angstrom": {"In": [[1.985, 9.268, 1.907], [10.024, 9.095, 8.082], [7.265, 7.458, 8.72], [8.313, 4.186, 3.809], [6.945, 9.576, 5.905], [4.561, 10.912, 10.523], [2.056, 8.787, 9.534], [4.38, 5.662, 9.563], [2.733, 2.111, 2.126], [8.814, 4.061, 8.98], [7.776, 5.503, 0.792], [3.146, 4.067, 4.613], [7.421, 0.755, 8.314], [8.257, 9.613, 0.268], [1.797, 3.632, 9.365], [6.514, 2.09, 5.514]], "O": [[7.836, 9.796, 2.396], [8.017, 0.406, 6.142], [8.981, 4.067, 1.911], [9.74, 5.237, 10.635], [8.072, 5.678, 7.924], [10.891, 3.776, 8.404], [8.859, 10.532, 9.257], [6.378, 6.675, 10.491], [4.197, 6.276, 4.94], [4.942, 1.087, 6.582], [4.176, 7.879, 9.477], [6.536, 8.017, 4.636], [6.865, 2.68, 7.486], [8.76, 7.557, 1.215], [1.25, 1.607, 9.643], [8.955, 2.018, 9.083], [7.406, 5.269, 5.407], [0.402, 1.72, 6.625], [1.679, 4.261, 0.444], [5.628, 8.139, 2.304], [0.473, 8.653, 3.231], [1.782, 4.61, 6.19], [7.125, 3.973, 10.521], [6.192, 9.529, 10.772], [7.186, 5.856, 2.737], [1.003, 8.308, 0.269], [10.063, 10.661, 0.674], [2.883, 2.487, 7.816], [4.293, 3.524, 9.966], [9.318, 2.846, 5.531], [4.373, 1.477, 0.953], [4.682, 9.364, 5.732], [9.248, 7.489, 4.289], [5.202, 4.794, 7.937], [3.673, 3.995, 2.508], [2.399, 5.546, 8.788], [3.5, 9.391, 0.468], [10.543, 5.81, 7.001], [5.949, 0.156, 4.233], [1.664, 5.305, 3.584], [7.099, 1.226, 0.874], [3.24, 1.873, 4.166], [5.708, 7.293, 7.279], [2.591, 8.167, 7.457], [0.211, 6.118, 1.688], [9.134, 1.043, 3.4], [10.369, 2.194, 0.543], [1.649, 0.344, 1.599], [3.961, 6.211, 0.515], [6.921, 2.62, 3.593], [6.33, 9.771, 7.954], [0.396, 7.543, 8.814], [4.939, 3.703, 5.68], [10.092, 5.118, 4.643], [0.571, 10.367, 8.826], [10.467, 9.996, 6.174], [5.66, 1.355, 9.414], [0.695, 2.767, 2.668], [0.429, 0.286, 4.096], [3.0, 7.451, 2.614], [3.374, 10.451, 8.769], [3.062, 9.711, 3.851], [9.0, 8.091, 9.78], [1.0, 7.529, 5.491], [8.424, 8.208, 6.951], [2.309, 10.698, 6.19]], "Sn": [[10.352, 0.882, 9.995], [4.851, 2.776, 7.92], [7.237, 0.735, 2.767], [8.907, 6.426, 6.075], [1.808, 0.755, 7.849], [5.611, 5.591, 6.173], [1.453, 6.485, 7.263], [3.945, 0.235, 5.028], [5.012, 7.977, 0.419], [4.459, 8.899, 7.7], [9.935, 0.875, 5.404], [2.622, 5.578, 1.831], [0.168, 6.676, 3.749], [10.932, 3.79, 6.376], [10.791, 0.932, 2.192], [1.076, 9.536, 4.989], [10.819, 4.031, 1.265], [7.667, 7.808, 2.978], [10.444, 7.128, 10.886], [5.816, 2.606, 0.073], [4.447, 8.032, 3.979]]}}, "structure_relaxed_by_dft": {"cubic_cell_side_angstrom": 10.972, "positions_angstrom": {"In": [[1.972, 9.26, 1.903], [10.004, 9.075, 8.065], [7.241, 7.466, 8.71], [8.291, 4.182, 3.796], [6.932, 9.561, 5.887], [4.557, 10.89, 10.511], [2.056, 8.771, 9.52], [4.377, 5.656, 9.547], [2.726, 2.122, 2.12], [8.793, 4.048, 8.948], [7.754, 5.498, 0.785], [3.153, 4.067, 4.608], [7.414, 0.751, 8.299], [8.246, 9.601, 0.268], [1.797, 3.623, 9.345], [6.525, 2.115, 5.505]], "O": [[7.818, 9.768, 2.394], [8.003, 0.406, 6.127], [8.959, 4.079, 1.901], [9.731, 5.221, 10.602], [8.042, 5.678, 7.914], [10.872, 3.774, 8.376], [8.844, 10.506, 9.243], [6.362, 6.66, 10.477], [4.168, 6.278, 4.954], [4.952, 1.094, 6.568], [4.173, 7.874, 9.458], [6.523, 7.979, 4.64], [6.863, 2.693, 7.488], [8.757, 7.524, 1.22], [1.253, 1.603, 9.633], [8.957, 2.01, 9.045], [7.397, 5.254, 5.398], [0.403, 1.718, 6.605], [1.684, 4.228, 0.451], [5.609, 8.133, 2.309], [0.46, 8.639, 3.224], [1.793, 4.609, 6.193], [7.112, 3.958, 10.499], [6.185, 9.511, 10.766], [7.146, 5.839, 2.734], [0.993, 8.299, 0.27], [10.056, 10.631, 0.678], [2.886, 2.478, 7.796], [4.282, 3.516, 9.964], [9.286, 2.836, 5.527], [4.372, 1.465, 0.971], [4.671, 9.349, 5.719], [9.229, 7.466, 4.284], [5.131, 4.778, 7.898], [3.694, 3.996, 2.497], [2.382, 5.549, 8.798], [3.492, 9.376, 0.473], [10.522, 5.809, 6.98], [5.925, 0.138, 4.206], [1.668, 5.287, 3.588], [7.099, 1.214, 0.863], [3.213, 1.878, 4.166], [5.687, 7.277, 7.271], [2.591, 8.149, 7.438], [0.23, 6.101, 1.679], [9.113, 1.023, 3.396], [10.332, 2.186, 0.543], [1.653, 0.357, 1.584], [3.936, 6.21, 0.51], [6.905, 2.608, 3.564], [6.321, 9.753, 7.943], [0.392, 7.521, 8.799], [4.961, 3.702, 5.627], [10.086, 5.089, 4.621], [0.571, 10.344, 8.809], [10.45, 9.976, 6.162], [5.659, 1.354, 9.408], [0.68, 2.766, 2.678], [0.435, 0.287, 4.089], [2.984, 7.435, 2.617], [3.371, 10.444, 8.751], [3.055, 9.704, 3.836], [8.983, 8.07, 9.765], [1.013, 7.515, 5.481], [8.403, 8.206, 6.934], [2.315, 10.68, 6.181]], "Sn": [[10.338, 0.874, 9.977], [4.85, 2.759, 7.922], [7.218, 0.722, 2.757], [8.882, 6.423, 6.072], [1.809, 0.754, 7.836], [5.604, 5.582, 6.157], [1.453, 6.47, 7.256], [3.944, 0.247, 5.014], [4.997, 7.963, 0.425], [4.449, 8.894, 7.683], [9.915, 0.871, 5.39], [2.613, 5.564, 1.829], [0.171, 6.659, 3.746], [10.919, 3.787, 6.351], [10.775, 0.926, 2.19], [1.083, 9.519, 4.979], [10.797, 4.016, 1.259], [7.652, 7.786, 2.974], [10.424, 7.109, 10.864], [5.801, 2.602, 0.089], [4.428, 8.018, 3.977]]}}, "run_times": ["melt and quench on the learned potential PET-MAD-S 1.6 (with VASP's single points, to correct its pressure), 4 runs (103 atoms): 3,808 to 4,424 s each on 16 vCPUs (AMD EPYC).", "r²SCAN+rVV10 relaxation in VASP, 6 runs (103 atoms): 534 to 5,241 s each on 16 vCPUs (AMD EPYC, Intel Xeon).", "r²SCAN response to a field in VASP, 4 runs (103 atoms): 2,640 to 4,282 s each on 16 vCPUs (AMD EPYC).", "r²SCAN+rVV10 force constants in VASP, 4 runs (103 atoms): 795 to 1,017 s each on 16 vCPUs (AMD EPYC, Intel Xeon).", "r²SCAN+rVV10 elastic constants in VASP, 6 runs (103 atoms): 1,400 to 2,226 s each on 16 vCPUs (AMD EPYC, Intel Xeon).", "HSE06 levels in VASP, 4 runs (103 atoms): 320 to 656 s each on 16 vCPUs (AMD EPYC).", "r²SCAN optical spectrum in VASP, 4 runs (103 atoms): 1,282 to 2,896 s each on 16 vCPUs (AMD EPYC, Intel Xeon).", "melt and quench on the learned potential PET-MAD-S 1.6, 2 runs (103 atoms): 4,149 to 4,386 s each on 16 vCPUs (AMD EPYC, Intel Xeon)."]}